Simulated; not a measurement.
{"formula": "Y4Al2O9", "space_group": "P2_1/c", "property": "point defect", "of": {"defect": "interstitial Y"}, "method": {"name": "HSE06 supercell at one k-point, with the atoms held where r²SCAN left them after a search in PBEsol, and corrected for its size", "program": "VASP 6.6.1, with our DFT code for the band gap and the permittivities, and pydefect 0.10.1 for the correction", "known_error": "This sort of defect wasn't checked systematically, but donors' levels deeper than 0.1 eV were 0.3 eV from measured ones on average, and anion vacancies' 0.5 eV."}, "notes": ["Charges from +3 to −3 were calculated, in a supercell of 120 atoms whose images lie 11.2 Å apart. There, at one mean-value k-point, away from Γ, VASP relaxed 18 defect structures with PBEsol, and then, with r²SCAN, the best at each charge that the defect held. A relaxation stops, often at its first step in the second functional, once it is predicted to gain under 4 meV more in the first or 8 meV in the second, and that gain is counted. One that runs out of steps may have up to 50 meV left. The size correction (after Kumagai and Oba) uses a static permittivity of 12.4 to 14.3 by axis.", "Each charge's spin was chosen in PBEsol, at a k-point that splits degenerate levels, so a higher one may be the true one. Only its likeliest places were calculated, so a lower one may have been missed. Only the nearest neighbours are listed, so longer bonds may be left out.", "The remaining notes are on the crystal's structure and ground state.", "The gap in r²SCAN is typically 20 to 30% too narrow, by our tests."], "caution": "Some of these results are doubtful; see the notes after them.", "values": {"host_band_gap_eV": 6.13, "stable_charges": [3, 2, 1, 0, -1, -3], "transition_levels": [{"charges": "+3/+2", "above_valence_band_eV": 4.98, "below_conduction_band_eV": 1.14}, {"charges": "+2/+1", "above_valence_band_eV": 5.07, "below_conduction_band_eV": 1.06}, {"charges": "+1/0", "above_valence_band_eV": 5.4, "below_conduction_band_eV": 0.72}, {"charges": "0/-1", "above_valence_band_eV": 5.54, "below_conduction_band_eV": 0.58}, {"charges": "-1/-3", "above_valence_band_eV": 6.12, "below_conduction_band_eV": 0.01}]}, "structure": {"cell": {"a": 7.347, "b": 10.415, "c": 11.135, "beta": 108.35}, "sites": [["Y", "4e", 0.0852, 0.117, 0.4117], ["Y", "4e", 0.2321, 0.6118, 0.7131], ["Y", "4e", 0.2764, 0.0941, 0.8051], ["Y", "4e", 0.4092, 0.6326, 0.0587], ["Al", "4e", 0.0883, 0.6801, 0.3842], ["Al", "4e", 0.4551, 0.1748, 0.1243], ["O", "4e", 0.0258, 0.5244, 0.3293], ["O", "4e", 0.0332, 0.2286, 0.7477], ["O", "4e", 0.1134, 0.7366, 0.5366], ["O", "4e", 0.1891, 0.0033, 0.6064], ["O", "4e", 0.3185, 0.7228, 0.3824], ["O", "4e", 0.3218, 0.2366, 0.9779], ["O", "4e", 0.3334, 0.0002, 0.3911], ["O", "4e", 0.4329, 0.0104, 0.1414], ["O", "4e", 0.4759, 0.2418, 0.7659]], "relaxed_in": "r²SCAN", "starting_structure": "a calculated one from the Materials Project"}, "ground_state": {"method": "r²SCAN", "program": "our DFT code", "energy_above_hull_meV_per_atom": 22, "magnetic_order": "none"}, "notes_on_the_results": {"notes": ["VASP then ran HSE06 on seven of the defect's structures and on the perfect cell, with the atoms held. Those are the states that were stable in r²SCAN or might become so, and the hybrid hasn't tested any other charge. The valence-band top is the perfect cell's highest level, moved by r²SCAN's step from its k-point to the true top, and the gap of 6.1 eV is HSE06's by our DFT code.", "As the Fermi level rises through the gap, the defect's charge goes from +3 to +2, then +1, then 0, then −1, then −3. (+3/+2) lies 4.98 eV above the valence-band top and 1.14 eV below the conduction-band bottom. (+2/+1) lies 5.07 eV above the valence-band top and 1.06 eV below the conduction-band bottom. (+1/0) lies 5.40 eV above the valence-band top and 0.72 eV below the conduction-band bottom. (0/−1) lies 5.54 eV above the valence-band top and 0.58 eV below the conduction-band bottom. (−1/−3) lies 6.12 eV above the valence-band top and 0.01 eV below the conduction-band bottom. It takes more than one electron at once (negative U), and there the charge −2 lies 0.11 eV higher.", "Counting from the valence-band top, the study from r²SCAN's energies, in the same gap, has (+3/+2) at 4.92 eV; (+2/+1) at 5.17 eV; (+1/0) at 5.33 eV; (0/−1) at 5.66 eV.", "At a charge of +3, it has 6 O at 2.14 to 2.50 Å. At a charge of +2, with one unpaired electron and 76% of the atoms' spin on two Y, it has 6 O at 2.22 to 2.58 Å. At a charge of +1, it has 5 O at 2.13 to 2.27 Å. At a charge of 0, with one unpaired electron and 72% of the atoms' spin on two Y, it has 6 O at 2.30 to 2.62 Å and 2 Al at 2.68 to 2.74 Å. At a charge of −1, it has 6 O at 2.23 to 2.50 Å and 1 Al at 2.70 Å.", "That near the conduction-band bottom, and at so high a charge, (−1/−3) may not lie in the gap at all, given the error of the correction for the cell's size.", "The charges +2 and 0 are stable by 0.07 eV at most, which is within this method's error, so they may not all be stable. In the study in r²SCAN, the last electron at a charge of −1 and −3 is bound hardly more deeply, if at all, than one that traps itself in the perfect crystal, which gains perhaps 0.42 eV with its self-interaction avoided. So it may belong or pass to the host, and those charges may not be stable. HSE06 often makes so wide a gap too narrow, by a few tenths of an eV or, in the widest, by over 2 eV, so levels may lie further from one edge or both than is given, and one just inside the true gap may be missed.", "Another form of this crystal is 2 meV per atom lower, so this one may be unstable to a distortion that this supercell can't hold."]}, "run_times": {"this_property": ["Our DFT code, r²SCAN single point (60 atoms, 12 k-points): 17 s on 16 vCPUs (AMD EPYC).", "Our DFT code, HSE06 single point with band energies (60 atoms, 6 k-points, bands at 1 k-point): 2.3 min on 32 vCPUs (AMD EPYC).", "Our DFT code, r²SCAN single point with band energies (60 atoms, 36 k-points, bands at 4 k-points): 21 s on 16 vCPUs (AMD EPYC).", "Our DFT code, r²SCAN DFPT Γ-point phonons, permittivity and Born charges with their ground state (60 atoms, 12 k-points, further k-points of its own for the field's response): 6.9 min on 16 vCPUs (AMD EPYC).", "pydefect, finite-size charge corrections, 29 runs: 2 to 4 s each on 4 vCPUs, summing to 71 s.", "Its runs, timed or not, include those on the perfect crystal, and the semilocal search for the defect's structures."]}}